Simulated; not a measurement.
{"formula": "C10H10N4", "space_group": "P-1", "property": "Bader charges", "method": {"name": "r²SCAN+rVV10, with Bader's analysis of the density", "program": "our DFT code", "known_error": "In our tests on over 100 crystals, our DFT code's and VASP's mean charges of an element differed by 0.01 e in the median, and by about 0.3 e at most, in perchlorates, where our DFT code's match a calculation with all the electrons."}, "notes": ["Sites are numbered by element in the order of the structure's list, and are given only where an element's atoms differ by 0.05 e or more.", "A Bader charge is not an oxidation state: in a salt it's usually smaller, and in an alloy it also counts how the atoms share the space.", "Our own script averages the atoms' charges, and gives any maximum of the density on a bond between two like atoms of a non-metal or metalloid to those atoms.", "The remaining notes are on the crystal's structure and ground state.", "In a crystal of molecules, the gap in r²SCAN+rVV10 was typically 35 to 45% narrower than by G₀W₀ in our tests."], "structure": {"cell": {"a": 6.826, "b": 6.999, "c": 9.253, "alpha": 93.97, "beta": 90.49, "gamma": 107}, "sites": [["C", "2i", -0.0061, 0.1287, 0.3133], ["C", "2i", 0.0017, 0.2821, 0.9302], ["C", "2i", 0.0751, 0.8424, 0.822], ["C", "2i", 0.0662, 0.2452, 0.076], ["C", "2i", 0.0919, 0.4104, 0.7115], ["C", "2i", 0.2035, 0.7769, 0.1155], ["C", "2i", 0.2031, 0.1887, 0.3435], ["C", "2i", 0.2483, 0.7411, 0.2563], ["C", "2i", 0.274, 0.2997, 0.1178], ["C", "2i", 0.4636, 0.8073, 0.3156], ["H", "2i", 0.1121, 0.9354, 0.6044], ["H", "2i", 0.1922, 0.5567, 0.5323], ["H", "2i", 0.2382, 0.8849, 0.8465], ["H", "2i", 0.2622, 0.1708, 0.4493], ["H", "2i", 0.3262, 0.8496, 0.0469], ["H", "2i", 0.3798, 0.5819, 0.6718], ["H", "2i", 0.389, 0.3692, 0.0422], ["H", "2i", 0.4749, 0.7326, 0.4133], ["H", "2i", 0.4305, 0.227, 0.763], ["H", "2i", 0.4887, 0.0303, 0.6579], ["N", "2i", 0.1027, 0.6492, 0.344], ["N", "2i", 0.15, 0.3764, 0.8443], ["N", "2i", 0.2383, 0.5105, 0.6257], ["N", "2i", 0.3419, 0.2727, 0.2481]], "relaxed_in": "r²SCAN+rVV10", "starting_structure": "a measured one from the Crystallography Open Database"}, "values": {"mean_charges_e": {"C": 0.38, "H": 0.14, "N": -1.31}, "charges_of_unlike_sites_e": {"C1": -0.01, "C2": 0.58, "C3": -0.03, "C4": -0.01, "C5": 1.64, "C6": -0.02, "C7": 0.56, "C8": 0.59, "C9": 0.57, "C10": -0.04, "H1": 0.06, "H2": 0.48, "H3": 0.06, "H4": 0.05, "H5": 0.04, "H6": 0.49, "H7": 0.09, "H8": 0.03, "H9": 0.07, "H10": 0.03, "N1": -1.3, "N2": -1.29, "N3": -1.34, "N4": -1.32}, "mean_basin_volumes_Å3": {"C": 8.9, "H": 5.9, "N": 15.7}}, "ground_state": {"method": "r²SCAN+rVV10", "program": "our DFT code", "energy_above_hull_meV_per_atom": 159, "magnetic_order": "none"}, "notes_on_the_results": {"notes": ["The remaining notes are on the crystal's structure and ground state.", "Its volume ends 5% smaller than in the measured structure from which it began. The calculation leaves out thermal and zero-point expansion."]}, "run_times": {"this_property": ["Our DFT code, r²SCAN+rVV10 single point with Bader charges (48 atoms, 100 k-points): 37 s on 16 vCPUs (Intel Xeon)."]}}